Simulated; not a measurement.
{"formula": "Rb3Nd2HoTe6", "space_group": "C2/m", "property": "electric field gradients and quadrupole couplings", "method": {"name": "r²SCAN+rVV10", "program": "our DFT code", "known_error": "In our tests on 74 crystals, 83 quadrupole couplings of various elements lay typically 10% from the measured ones, and within 25% four times in five, though small ones can be far off."}, "notes": ["The gradients are for atoms at rest. Vzz is the tensor's principal value of largest size. A coupling is the size of eQVzz/h, for the isotope's tabulated quadrupole moment Q (Stone, IAEA, INDC(NDS)-0833, 2021). A site's number counts its element's sites in the structure's order.", "Spin–orbit coupling is left out, which can move the gradients at and beside Te. In our tests it moved some heavy elements' by next to nothing, and Bi's in Bi₂Se₃ by over half.", "Any hyperfine field from the 4f moments of Nd and Ho is left out.", "The remaining notes are on the crystal's structure and ground state.", "Nd and Ho are calculated as trivalent, with their 4f electrons held in the core, so those moments and levels are left out. Their PAW files are pslibrary's, regenerated with an added f projector that was set by agreement with VASP.", "The ground state leaves out spin–orbit coupling, which may narrow its gap.", "The gap in r²SCAN+rVV10 is typically 20 to 30% too narrow, by our tests."], "values": {"sites": {"Rb1": {"Vzz_1e21_V_per_m2": -3.19, "asymmetry": 0.08, "Vzz_axis": "at 43° to its shortest bond (to Te)", "isotope": "87Rb", "quadrupole_coupling_size_MHz": 10.3, "highest_NQR_line_MHz": 5.16}, "Rb2": {"Vzz_1e21_V_per_m2": -3.13, "asymmetry": 0.02, "Vzz_axis": "at 42° to its shortest bond (to Te)", "isotope": "87Rb", "quadrupole_coupling_size_MHz": 10.1, "highest_NQR_line_MHz": 5.05}, "Nd": {"Vzz_1e21_V_per_m2": null}, "Ho": {"Vzz_1e21_V_per_m2": null}, "Te1": {"Vzz_1e21_V_per_m2": 1.62, "asymmetry": 0.01}, "Te2": {"Vzz_1e21_V_per_m2": 1.54, "asymmetry": 0.1}}}, "structure": {"cell": {"a": 7.898, "b": 13.68, "c": 8.845, "beta": 107.33}, "sites": [["Rb", "2a", 0, 0, 0], ["Rb", "4g", 0, 0.3304, 0], ["Nd", "4h", 0, 0.1663, 0.5], ["Ho", "2d", 0, 0.5, 0.5], ["Te", "4i", 0.2444, 0, 0.7064], ["Te", "8j", 0.2306, 0.3376, 0.7051]], "relaxed_in": "r²SCAN+rVV10", "starting_structure": "a calculated one from the Alexandria database"}, "ground_state": {"method": "r²SCAN+rVV10", "program": "our DFT code", "energy_above_hull_meV_per_atom": 3, "magnetic_order_without_4f_moments": "none"}, "notes_on_the_results": {"notes": ["In 10²¹ V/m², Vzz comes out as +0.99 (asymmetry 0.11) at Nd and −0.46 (asymmetry 0.67) at Ho. That isn't given as a value, since the 4f electrons are frozen as a round shell, which leaves out their own gradient."]}, "run_times": {"this_property": ["Our DFT code, r²SCAN+rVV10 single point with electric field gradients (12 atoms, 100 k-points): 18 s on 16 vCPUs (Intel Xeon)."]}}